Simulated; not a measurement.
{"formula": "CuInSe2", "space_group": "P-4m2", "property": "lattice thermal conductivity", "of": {"temperature_K": 300}, "method": {"name": "the phonons' Boltzmann equation with three-phonon, four-phonon and isotope scattering but none by electrons, and wave-like tunnelling between branches, on forces from r²SCAN+rVV10", "program": "The DFT code, phono3py 4.13 and FourPhonon 1.3, with our own scripts for the force constants", "known_error": "In our test of r²SCAN near 300 K on 44 crystals that are bonded in three dimensions, it lay typically 13% above single crystals' measured values and 50% above polycrystals', and one in ten was off by a factor of 2. None of those was a metal or a magnet, or held hydrogen."}, "notes": ["The crystal is taken as perfectly ordered, and any mixing of its elements on one kind of site, as in a solid solution, would usually lower the conductivity, and greatly if their masses differ widely.", "The conductivity is a mean over directions, for the perfect lattice as it is at 0 K, whether or not that survives to this temperature.", "The force constants were fitted to the forces in 128 randomly displaced supercells, without the long-range forces of Born charges, which need a gap.", "The strongest bonds set the cubic forces' share, which says little of a loosely held atom.", "The carriers' medians are weighted by the heat that each mode carries, and that of the free path needn't be the product of the other two. These medians follow whichever modes still carry the heat, so more scattering can raise them.", "Branches are counted from the lowest at each wavevector.", "The phonons' mesh has 3,757 wavevectors, and a listed mode's share of the heat is that of all its equivalent wavevectors together. The modes nearest Γ also stand for the longer waves that the mesh misses, so their shares, and those of the lowest frequencies, depend on the mesh. The four-phonon rates are sampled at random, so the lifetime and share of a mode that is scattered mostly that way can be far off.", "Tunnelling between branches is in the conductivity, and is left out of the shares of the heat and of the medians.", "The grains' walls are taken to scatter every phonon. The values by axis within one grain have the bulk crystal's tunnelling.", "The heat capacity and the diffusivity too are the vibrations' alone.", "The supercells' electrons are smeared by 0.2 eV, which weakens any anomaly that comes from the Fermi surface.", "Wavevectors q are in the reciprocal axes of the conventional cell.", "The remaining notes are on the crystal's structure and ground state.", "r²SCAN+rVV10 puts Cu's and Ag's filled d levels too high, so such a compound's gap is typically 0.6 to 1.1 eV too narrow, and can close."], "caution": "Some of these results are doubtful; see the notes after them.", "structure": {"cell": {"a": 4.104, "c": 5.751}, "sites": [["Cu", "1a", 0, 0, 0], ["In", "1c", 0.5, 0.5, 0.5], ["Se", "2g", 0, 0.5, 0.2197]], "relaxed_in": "r²SCAN+rVV10", "starting_structure": "a calculated one from the Alexandria database"}, "values": {"conductivity_W_per_m_K": 7.9, "conductivity_by_axis_W_per_m_K": {"a": 8.3, "b": 8.3, "c": 6.9}, "isotopically_pure_conductivity_W_per_m_K": 7.9, "conductivity_in_100_nm_grains_W_per_m_K": 3.4, "conductivity_by_axis_within_one_100_nm_grain_W_per_m_K": {"a": 3.7, "b": 3.7, "c": 2.7}, "frequency_below_which_heat_is_carried_in_100_nm_grains_cm-1": {"50%": 43, "90%": 92}, "percent_of_heat_by_the_lowest_three_branches_in_100_nm_grains": 71, "lattice_thermal_diffusivity_mm2_per_s": 4.8, "isochoric_heat_capacity_MJ_per_m3_K": 1.64, "heat_carriers": {"median_free_path_nm": 170, "median_speed_km_per_s": 2.1, "median_lifetime_ps": 91, "percent_of_heat_capacity_that_carries_half_the_heat": 0.61}, "frequency_below_which_heat_is_carried_cm-1": {"50%": 28, "90%": 69}, "percent_of_heat_by_frequency_cm-1": {"0 to 20": 22, "20 to 30": 31, "30 to 40": 18, "40 to 50": 10, "50 to 60": 5, "60 to 70": 4, "70 to 80": 3, "80 to 90": 2, "over 90": 5}, "percent_of_heat_by_branch": {"1": 32, "2": 29, "3": 25, "4": 4, "5": 9, "6": 0, "7 to 12": 1}, "modes_that_carry_the_most_heat": [{"branch": 3, "at": "q = (1/17, 0, 0)", "equivalent_wavevectors": 4, "frequency_cm-1": 20, "speed_km_per_s": 4.2, "lifetime_ps": 280, "percent_of_heat": 5.5}, {"branch": 3, "at": "q = (1/17, 0, 1/13)", "equivalent_wavevectors": 8, "frequency_cm-1": 28, "speed_km_per_s": 4.2, "lifetime_ps": 140, "percent_of_heat": 4.8}, {"branch": 2, "at": "q = (1/17, 0, 0)", "equivalent_wavevectors": 4, "frequency_cm-1": 11, "speed_km_per_s": 2.3, "lifetime_ps": 560, "percent_of_heat": 3.2}, {"branch": 3, "at": "q = (1/17, 1/17, 1/13)", "equivalent_wavevectors": 8, "frequency_cm-1": 33, "speed_km_per_s": 3.9, "lifetime_ps": 110, "percent_of_heat": 2.8}, {"branch": 2, "at": "q = (1/17, 0, 1/13)", "equivalent_wavevectors": 8, "frequency_cm-1": 12, "speed_km_per_s": 1.9, "lifetime_ps": 360, "percent_of_heat": 2.4}, {"branch": 3, "at": "q = (1/17, 1/17, 0)", "equivalent_wavevectors": 4, "frequency_cm-1": 26, "speed_km_per_s": 3.8, "lifetime_ps": 170, "percent_of_heat": 2.3}, {"branch": 1, "at": "q = (1/17, 0, 1/13)", "equivalent_wavevectors": 8, "frequency_cm-1": 11, "speed_km_per_s": 1.7, "lifetime_ps": 360, "percent_of_heat": 1.9}, {"branch": 1, "at": "q = (0, 0, 1/13)", "equivalent_wavevectors": 2, "frequency_cm-1": 10, "speed_km_per_s": 2.2, "lifetime_ps": 680, "percent_of_heat": 1.7}], "heat_capacity_weighted_anharmonic_linewidth_percent_of_frequency": 3.9, "cubic_forces_at_classical_thermal_displacements_percent_of_harmonic": 22, "four_phonon_percent_of_heat_carrying_phonons_scattering": 22, "tunnelling_percent_of_conductivity": 1}, "measured": ["Measured on CuInSe2 (chalcopyrite, I-42d): thermal conductivity 0.086 W/(cm K).", "Measured on CuInSe2 (chalcopyrite, I-42d): thermal conductivity 3.7 W/(m K) (300 K).", "Measured on CuInSe2 (I-42d): thermal conductivity 3.7 W/(m K) (298 K).", "Measured on CuInSe2 (chalcopyrite, I-42d): thermal conductivity 9 W/(m K).", "Measured on CuInSe2 (I-42d): thermal conductivity 0.086 W/(cm K) (273 K)."], "ground_state": {"method": "r²SCAN+rVV10", "program": "dft", "energy_above_hull_meV_per_atom": 0, "magnetic_order": "none"}, "notes_on_the_results": {"notes": ["In r²SCAN+rVV10 the crystal has no gap, or one of under 0.1 eV. Heat that electrons carry, which is most of a good metal's, is left out, and so is their scattering of phonons. In our test, InAs, InSb and black phosphorus, whose calculated gaps are under 0.1 eV, came within 13% of their measured conductivities. Cu, TiC and θ-TaN came within 15% of the lattice's part in published calculations that have that scattering, but W was 4 times as high. Al was about 2 to 3.5 times as high as published even without it. TiN, HfN, TaC and NbC, which were checked for their high values, were 4 to 9 times as high as published lattice parts.", "The conductivity would be 30% higher without four-phonon scattering, and 1% lower in the relaxation-time approximation.", "Our own correction for the longest sound waves, which phono3py's mesh samples poorly, gives 13% of the conductivity.", "By the fitted force constants, the lowest optical mode at Γ is 51 cm⁻¹, moving the atoms mostly perpendicular to c, with 35% of its kinetic energy on Se, 34% on Cu and 31% on In; and the lowest mode of the waves that double the cell, at R, is 38 cm⁻¹, moving the atoms mostly perpendicular to c, with 65% of its kinetic energy on In and 35% on Se. Under 40 cm⁻¹ the fit can be off by tens of cm⁻¹, and can hide a weak instability.", "A separate calculation of its harmonic spectrum, by frozen waves, found no imaginary mode at its own wavevectors."]}, "run_times": {"this_property": ["Drawing of randomly displaced supercells: 1 s on 4 vCPUs (AMD EPYC).", "r²SCAN+rVV10 single point, 130 runs: from 10 s (16 atoms, 45 k-points) to 78 s (32 atoms, 80 k-points) on 16 vCPUs, summing to 55 min.", "r²SCAN+rVV10 single point, 2 runs (16 atoms, 3×3×3 k-mesh): 22 to 26 s each on 4 vCPUs (AMD EPYC).", "phono3py and FourPhonon, phonon Boltzmann transport with three-phonon scattering and randomly sampled four-phonon processes, after a fit of force constants to given forces (4 atoms, 3,757 three-phonon q-points): 2.7 min on 16 vCPUs (AMD EPYC).", "Together these used 15 vCPU-hours."]}}